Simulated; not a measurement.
{"formula": "Ni7Ir3", "space_group": "C2/m", "property": "magnetic ground state among collinear orders", "method": {"name": "r²SCAN", "program": "dft", "known_error": "On metals of V to Ni other than oxides and halides in our tests, it told rightly whether a magnet has a net moment or is an antiferromagnet in 82 of 96, made strong magnets' net moments 14% too large on average, and gave moments to 13 of 22 that have no magnetic order. Its competing phases and elements may have used one too. Put on one zero, their energies agreed within 0.13 meV per atom in nine of ten, but about one magnetic run in fifty ended in another state."}, "notes": ["The moments are spins alone, and a site's is that within a sphere whose radius is about 0.4 of its atom's shortest bond.", "A label such as Ni1 counts that element's sites, in the structure's order.", "The values with spin–orbit coupling rest on a further run, with no atom moved and the spins started along c. All the others leave it out.", "Moments that are too large can reverse the polarisation's sign, as they do in iron.", "In our tests r²SCAN made most magnetic metals' net moments too large, a few by over half. A weak moment can be several times too large, and even a large one may not be real.", "The magnetic orders were compared without spin–orbit coupling, which is strong on Ir, and can change which is lowest."], "caution": "Some of these results are doubtful; see the notes after them.", "values": {"magnetic_order": "ferromagnetic", "kind_of_order_is_decided_in_this_method": true, "net_moment_μB_per_formula_unit": 8.06, "magnetisation_T": 0.79, "site_moments_μB": {"Ni1": 0.92, "Ni2": 0.89, "Ni3": 0.91, "Ni4": 0.88, "Ir1": 0.8, "Ir2": 0.68}, "spin_polarisation_at_fermi_level_percent": -56, "with_spin_orbit": {"sizes_of_spin_moments_μB": {"Ni": 0.85, "Ir": {"from": 0.61, "to": 0.74}}, "net_spin_moment_μB_per_formula_unit": 7.56}, "without_it_on_the_same_k_points": {"sizes_of_spin_moments_μB": {"Ni": 0.89, "Ir": {"from": 0.66, "to": 0.79}}, "net_spin_moment_μB_per_formula_unit": 8.0}, "list_of_orders": [{"order": "parallel spins", "energy_meV_per_magnetic_atom": 0}, {"order": "spins opposed in none of the Ni3–Ni4 pairs at 2.50 Å, none of the Ni1–Ni3 pairs at 2.54 Å, all of the Ni2–Ni2 pairs at 2.55 Å and none of the Ni2–Ni3 pairs at 2.57 Å (0.4 to 0.8 μB on Ni and 0.2 to 0.6 μB on Ir)", "energy_meV_per_magnetic_atom": 23}, {"order": "spins opposed in all of the Ni1–Ni3 pairs at 2.54 Å, all of the Ni2–Ni2 pairs at 2.55 Å and all of the Ni2–Ni3 pairs at 2.57 Å (0.6 μB on only 5/7 of the Ni and 0.1 μB on Ir)", "energy_meV_per_magnetic_atom": 30}, {"order": "spins opposed in all of the Ni3–Ni4 pairs at 2.50 Å (0.4 μB on only 4/7 of the Ni and no moment on Ir)", "energy_meV_per_magnetic_atom": 38}]}, "structure": {"cell": {"a": 13.015, "b": 3.624, "c": 5.121, "beta": 101}, "sites": [["Ni", "2a", 0, 0, 0], ["Ni", "4i", 0.1992, 0, 0.5971], ["Ni", "4i", 0.4015, 0, 0.1999], ["Ni", "4i", 0.4028, 0, 0.7014], ["Ir", "2c", 0, 0, 0.5], ["Ir", "4i", 0.1994, 0, 0.1064]], "relaxed_in": "r²SCAN", "starting_structure": "a calculated one from the Alexandria database"}, "ground_state": {"method": "r²SCAN", "program": "dft", "energy_above_hull_meV_per_atom": 50}, "notes_on_the_results": {"notes": ["By their coarse meshes of k-points, the list's energies can be several meV off.", "The polarisation is averaged over about 0.1 eV, and is negative since it favours the minority spin.", "This is the lowest state found from 48 collinear starts. The list's distances and energies, per Ni or Ir atom, are from rougher runs with fewer k-points, on the structure relaxed from parallel spins. With the two compared states relaxed and with the full k-points, the best other state lies 20 meV per Ni or Ir atom higher. The list leaves out further states, from +36 up."]}}